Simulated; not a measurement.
{"formula": "LiSc2TaO6", "space_group": "R3", "property": "refractive index and optical absorption", "method": {"name": "r²SCAN by independent particles, moved to HSE06's gap, without excitons, local fields, phonons or spin–orbit coupling", "program": "dft", "known_error": "In our tests on 54 crystals with direct gaps over 1.2 eV, it missed the refractive index measured below the gap by 3% on average, while Abbe numbers were about a quarter too high, and absorption near the edge was often only half the measured."}, "notes": ["The onsets share the error of HSE06's gap. In our tests on 35 oxides of early transition metals to which it gave over 4 eV, HSE06's gap was always wider than the measured one, mostly an edge of absorption, by 1.0 eV on average.", "Coordinates of k are in the reciprocal axes of the conventional cell.", "The remaining notes are on the crystal's structure and ground state.", "In a wide-gap oxide of Ti, V, Nb, Ta, Mo or W, the gap in r²SCAN is typically 0 to 15% below the measured edge of absorption, by our tests."], "caution": "Some of these results are doubtful; see the notes after them.", "values": {"refractive_index_at_long_wavelengths": 1.98, "electronic_permittivity": 3.93, "refractive_index_at_589_nm": 2.02, "refractive_index_at_589_nm_by_polarisation": {"across c": 2.04, "along c": 1.98}, "birefringence_at_long_wavelengths": 0.053, "birefringence_at_589_nm": 0.057, "abbe_number": 39, "onset_of_direct_absorption_at_1_per_μm_eV": 6.02, "onset_above_band_gap_eV": 0.07, "onset_of_direct_absorption_at_10_per_μm_eV": 6.04, "direct_absorption_at_589_nm_per_μm": 0, "efficiency_of_an_ideal_solar_cell_0.5_μm_thick_by_direct_absorption_percent": 0.0}, "structure": {"cell": {"a": 5.278, "c": 14.335}, "sites": [["Li", "3a", 0, 0, 0], ["Sc", "3a", 0, 0, 0.2307], ["Sc", "3a", 0, 0, 0.7296], ["Ta", "3a", 0, 0, 0.5259], ["O", "9b", 0.0028, 0.3522, 0.7995], ["O", "9b", 0.0524, 0.6796, 0.2905]], "relaxed_in": "r²SCAN", "starting_structure": "a calculated one from the Alexandria database"}, "ground_state": {"method": "r²SCAN", "program": "dft", "energy_above_hull_meV_per_atom": 44, "magnetic_order": "none"}, "notes_on_the_results": {"notes": ["Every transition is moved up by 1.22 eV, which makes the least direct gap 6.02 eV, as in HSE06. The band gap in HSE06 is 5.95 eV, and without phonons nothing is absorbed between the two.", "The transition across r²SCAN's least direct gap, at a point near k = (0.33, 0.17, 0.24), is weak: its Kane energy 2|p|²/m is 0.26 eV, as a mean over polarisations (0.27 across c and 0.23 along c). The first transition at that point whose mean Kane energy is 1 eV or more lies 0.74 eV higher. But absorption is strong just above that gap, so the transition across the least direct gap doesn't describe the edge.", "Up to 13 eV, the mean ε₂, smoothed by 0.1 eV, has peaks of 6.3 at 7.4 eV, 5.5 at 8.0 eV, 6.1 at 10.0 eV and 4.8 at 11.5 eV.", "Spin–orbit coupling, which is left out, narrows the least direct gap by 0.07 eV, and may move the onsets by as much."]}, "run_times": {"this_property": ["HSE06 single point with band energies (10 atoms, 4×4×4 k-mesh, bands at 5 k-points): 19 s on 16 vCPUs (Intel Xeon).", "r²SCAN single point with independent-particle optics (10 atoms, 162 k-points, 81-point k-mesh for the optics, 80 bands, k·p interpolation between the k-points): 41 s on 4 vCPUs (Intel Xeon).", "r²SCAN single point with independent-particle optics (10 atoms, 162 k-points, 1 k-point for the optics, 33 empty bands): 13 s on 4 vCPUs (Intel Xeon).", "Together these used 8.7 vCPU-minutes."]}}